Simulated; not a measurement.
{"formula": "Ba4BiAsO", "space_group": "Cmcm", "property": "orbital make-up of the electronic states", "method": {"name": "r²SCAN+rVV10, with Löwdin's projections of the states", "program": "our DFT code", "known_error": "In our tests on 61 crystals, our DFT code and VASP agreed within 0.05 eV on a centre and 1 point on a share nine times in ten, but another choice of orbitals often changes a share by 10 to 60% of itself, and typically moves a centre by 0.1 eV, or by 0.3 for an early metal's d and 0.7 for a metal's p."}, "notes": ["Our DFT code projects the states on free atoms' orbitals, made orthogonal by Löwdin's method, and our own script averages over energy, so counts and shares are approximate.", "A shell's centre is the mean energy of the middle 80% of its filled states, over all its element's atoms, and its marks are the means around their 10% and 90% points. Its count includes its share of the bonds, so a formally empty shell has one too.", "What a shell has below the lowest energy that is counted, as in the 2s bands of N, O and F, is left out, so its count can be short.", "Energies are from the valence-band top, and states are counted down to −12 eV, or −17 for Ba 5p, Bi 6s and As 4s. A shell may have gaps between its marks, so its centre is a mean and needn't be a level. Weight in a distant band can pull a mark far out, and the centre too.", "The shares of the highest filled and the lowest empty state are means over any states that are degenerate with them. Those within 0.3 eV can differ, since a flatter band nearby can outweigh that state.", "The rest of the states lies in shells that aren't named, such as most elements' outer s, or in no orbital, as between the atoms. Most metals' empty p shells aren't projected on, so their neighbours' counts and shares take in part of that weight.", "The empty d shell of Ba is projected on for the shares, and not for the counts.", "The d shell of Ba is wide enough to take in part of the neighbours' states, so its weight in the filled states can be too high.", "These states are calculated without spin–orbit coupling, which would split Ba 5p and Bi 6p, and could mix or swap the make-up of the band edges.", "The remaining notes are on the crystal's structure and ground state.", "The ground state's two gaps alone don't show whether spin–orbit coupling has inverted the bands.", "Without spin–orbit coupling, the gap in r²SCAN+rVV10 of a compound of Pb, Bi or Po can be far wider than the real one, as it is in PbTe and Bi₂Te₃.", "With spin–orbit coupling a gap in r²SCAN+rVV10 is usually too narrow, unless the bands are inverted, so it needn't be nearer the real one than the gap without."], "values": {"filled_shells": {"Ba 5p": {"electrons_per_atom": 5.9, "centre_eV": -13.35, "lower_mark_eV": -13.9, "upper_mark_eV": -12.6}, "Bi 6s": {"electrons_per_atom": 1.8, "centre_eV": -9.41, "lower_mark_eV": -10.0, "upper_mark_eV": -9.3}, "Bi 6p": {"electrons_per_atom": 4.8, "centre_eV": -0.93, "lower_mark_eV": -1.6, "upper_mark_eV": -0.4}, "As 4s": {"electrons_per_atom": 1.8, "centre_eV": -8.95, "lower_mark_eV": -9.2, "upper_mark_eV": -8.9}, "As 4p": {"electrons_per_atom": 4.8, "centre_eV": -0.96, "lower_mark_eV": -1.6, "upper_mark_eV": -0.5}, "O 2p": {"electrons_per_atom": 5.3, "centre_eV": -2.85, "lower_mark_eV": -3.4, "upper_mark_eV": -2.0}}, "shares_within_0.3_eV_of_the_valence_band_top_percent": {"Bi 6p": 57, "As 4p": 24, "Ba 5d": 13, "O 2p": 1, "the rest": 6}, "shares_within_0.3_eV_of_the_conduction_band_bottom_percent": {"Ba 5d": 90, "Bi 6p": 3, "As 4p": 3, "the rest": 4}, "shares_of_the_highest_filled_state_percent": {"Bi 6p": 50, "As 4p": 45, "the rest": 5}, "shares_of_the_lowest_empty_state_percent": {"Ba 5d": 96, "the rest": 4}}, "structure": {"cell": {"a": 7.333, "b": 18.042, "c": 7.379}, "sites": [["Ba", "4c", 0, 0.0649, 0.25], ["Ba", "4c", 0, 0.4143, 0.25], ["Ba", "8d", 0.25, 0.25, 0], ["Bi", "4c", 0, 0.6089, 0.25], ["As", "4c", 0, 0.8825, 0.25], ["O", "4c", 0, 0.2635, 0.25]], "relaxed_in": "r²SCAN+rVV10", "starting_structure": "a calculated one from the Alexandria database"}, "ground_state": {"method": "r²SCAN+rVV10", "program": "our DFT code", "energy_above_hull_meV_per_atom": 19, "magnetic_order": "none"}, "notes_on_the_results": {"notes": ["The highest energy at which Ba 5p holds most of the states is −12.33 eV, and the next band begins 2.60 eV above that.", "The remaining notes are on the crystal's structure and ground state.", "The crystal lies 19 meV per atom above another structure of this formula, one from OQMD in space group I4mm."]}, "run_times": {"this_property": ["Our DFT code, r²SCAN+rVV10 single point with density of states, 2 runs (14 atoms, 100 k-points, 8×8×8 k-mesh for the density of states): 46 to 49 s each on 16 vCPUs (AMD EPYC).", "Of these, the runs added for the analysis of the shells (methods run: r²SCAN+rVV10) used 13 vCPU-minutes.", "Of these, the runs added for the analysis of the band edges (methods run: r²SCAN+rVV10) used 12 vCPU-minutes.", "A calculation may also rest on runs that weren't added for it."]}}